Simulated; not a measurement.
{"formula": "Sn2(SO4)3", "space_group": "R-3", "property": "refractive index and optical absorption", "method": {"name": "r²SCAN by independent particles, moved to HSE06's gap, without excitons, local fields, phonons or spin–orbit coupling", "program": "dft", "known_error": "In our tests on 54 crystals with direct gaps over 1.2 eV, it missed the refractive index measured below the gap by 3% on average, while Abbe numbers were about a quarter too high, and absorption near the edge was often only half the measured."}, "notes": ["Local fields would lower the index and the absorption most for light polarised perpendicular to its layers. In our tests on four layered semiconductors, that index less the one within the layers was 0.2 to 0.6 too high, so a large birefringence may be half the real one, and a small one many times too small or of the wrong sign.", "Coordinates of k are in the reciprocal axes of the conventional cell.", "The remaining notes are on the crystal's structure and ground state.", "The gap in r²SCAN is typically 20 to 30% too narrow, by our tests."], "caution": "The crystal's structure or ground state is in some doubt; see the notes after the results.", "structure": {"cell": {"a": 8.391, "c": 25.194}, "sites": [["Sn", "6c", 0, 0, 0.1318], ["Sn", "6c", 0, 0, 0.3382], ["S", "18f", 0.0088, 0.3158, 0.2582], ["O", "18f", 0.0267, 0.2656, 0.2049], ["O", "18f", 0.072, 0.8417, 0.0713], ["O", "18f", 0.0838, 0.8529, 0.7065], ["O", "18f", 0.0906, 0.8637, 0.3855]], "relaxed_in": "r²SCAN", "starting_structure": "a calculated one from the Alexandria database"}, "values": {"refractive_index_at_long_wavelengths": 1.67, "electronic_permittivity": 2.8, "refractive_index_at_589_nm": 1.7, "refractive_index_at_589_nm_by_polarisation": {"across c": 1.69, "along c": 1.7}, "birefringence_at_long_wavelengths": 0.009, "birefringence_at_589_nm": 0.009, "abbe_number": 40, "onset_of_direct_absorption_at_1_per_μm_eV": 4.65, "onset_above_band_gap_eV": 0.0, "onset_of_direct_absorption_at_10_per_μm_eV": 6.07, "direct_absorption_at_589_nm_per_μm": 0, "efficiency_of_an_ideal_solar_cell_0.5_μm_thick_by_direct_absorption_percent": 0.0}, "ground_state": {"method": "r²SCAN", "program": "dft", "energy_above_hull_meV_per_atom": 17, "magnetic_order": "none"}, "notes_on_the_results": {"notes": ["Every transition is moved up by 0.87 eV, which makes the least direct gap 4.65 eV, as in HSE06. That is also its band gap.", "The transition across r²SCAN's least direct gap, at the zone-boundary point k = (0, 0, 1.5), is weak: its Kane energy 2|p|²/m is 0.39 eV, as a mean over polarisations (0.00 across c and 1.2 along c). The first transition at that point whose mean Kane energy is 1 eV or more lies 1.81 eV higher.", "The polarisations' onsets lie close together: their spread, from where one reaches 1 per μm to where all do, is 0.02 eV.", "Up to 12 eV, the mean ε₂, smoothed by 0.1 eV, has 5 peaks, of which the lowest in energy and the most prominent are 0.34 at 4.8 eV, 4.7 at 6.5 eV, 2.8 at 7.7 eV and 3.6 at 11.5 eV.", "The onsets share the error of HSE06's gap. In our tests on crystals other than halides to which it gave 4 to 6 eV, HSE06 missed 14 measured band gaps by 0.4 eV on average, nearly always too narrow, and 28 edges of absorption by as much, either way.", "The remaining notes are on the crystal's structure and ground state.", "Learned potentials relaxed some other structures of this formula and put them higher, and DFT didn't calculate them, so one may still be lower."]}, "run_times": {"this_property": ["HSE06 single point with band energies (34 atoms, 16 k-points, bands at 3 k-points): 41 s on 16 vCPUs (AMD EPYC).", "r²SCAN single point with independent-particle optics (34 atoms, 50 k-points, 225 bands, k·p interpolation between the k-points): 32 s on 16 vCPUs (AMD EPYC).", "r²SCAN single point with independent-particle optics (34 atoms, 50 k-points, 1 k-point for the optics, 61 empty bands): 16 s on 16 vCPUs (AMD EPYC).", "Together these used 24 vCPU-minutes."]}}